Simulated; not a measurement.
{"formula": "Na2Ta4O11", "space_group": "R-3c", "property": "formation and cohesive energy", "units": {"formation energy": "eV per atom", "cohesive energy": "eV per atom"}, "notes": ["The measured volume is a single paper's, mostly at room temperature, and other papers' can differ from it by 1 or 2%.", "These energies are for 0 K, without zero-point motion, and without spin–orbit coupling unless their method names it.", "The starting structure is a measured one from the Crystallography Open Database, with 34 atoms in the primitive cell.", "A method without structure_from relaxed the crystal itself. Its time sums all of its runs on this crystal, with any search of magnetic orders. A method with structure_from starts from that ground state, whose runs its time leaves out, and so does one with relaxed_again_from, which then relaxes the crystal by its own method. Runs on elements and free atoms, which many crystals share, are mostly left out too. Machines differ, so like runs' times can differ severalfold. K-points are counted before symmetry."], "calculated": {"the local density approximation": [{"method": "LDA", "program": "our DFT code", "notes": ["Its PAW files were made for PBE, and in tests two programs' LDA formation energies typically differed by 0.01 eV per atom, and by 0.02 in oxides."], "values": {"formation energy": -3.064}, "volume_above_measured_percent": -2.0, "vCPU_hours": 0.15, "longest_run": "Our DFT code, LDA single point with band energies (34 atoms, 32 k-points, bands at 21 k-points): 21 s on 4 vCPUs (Intel Xeon)"}], "GGAs": [{"method": "BLYP", "program": "our DFT code", "values": {"formation energy": -2.889}, "volume_above_measured_percent": 6.3, "vCPU_hours": 0.16, "longest_run": "Our DFT code, BLYP single point (34 atoms, 32 k-points, spin-polarised): 21 s on 4 vCPUs (Intel Xeon)"}, {"method": "PBE", "program": "VASP 6.6.1", "values": {"formation energy": -2.733}, "volume_above_measured_percent": 3.5}, {"method": "PBE", "program": "our DFT code", "values": {"formation energy": -2.734}, "volume_above_measured_percent": 3.4, "vCPU_hours": 0.17, "longest_run": "Our DFT code, PBE single point (34 atoms, 32 k-points, spin-polarised): 20 s on 4 vCPUs (Intel Xeon)"}, {"method": "PBEsol", "program": "our DFT code", "values": {"formation energy": -2.802}, "volume_above_measured_percent": 0.5, "vCPU_hours": 0.18, "longest_run": "Our DFT code, PBEsol single point with band energies (34 atoms, 32 k-points, bands at 21 k-points): 22 s on 4 vCPUs (Intel Xeon)"}, {"method": "PBEsol", "program": "VASP 6.6.1", "values": {"formation energy": -2.805}, "volume_above_measured_percent": 0.6}, {"method": "revPBE", "program": "our DFT code", "values": {"formation energy": -2.586}, "volume_above_measured_percent": 5.1, "vCPU_hours": 0.2, "longest_run": "Our DFT code, revPBE single point (34 atoms, 32 k-points, spin-polarised): 20 s on 4 vCPUs (Intel Xeon)"}, {"method": "RPBE", "program": "our DFT code", "values": {"formation energy": -2.575}, "volume_above_measured_percent": 5.6, "vCPU_hours": 0.17, "longest_run": "Our DFT code, RPBE single point (34 atoms, 32 k-points, spin-polarised): 20 s on 4 vCPUs (Intel Xeon)"}], "GGAs with dispersion forces": [{"method": "BEEF-vdW", "program": "VASP 6.6.1", "values": {"formation energy": -2.743}, "volume_above_measured_percent": 3.8}, {"method": "optB86b-vdW", "program": "VASP 6.6.1", "values": {"formation energy": -2.906}, "volume_above_measured_percent": 1.6}, {"method": "optB88-vdW", "program": "VASP 6.6.1", "values": {"formation energy": -3.001}, "volume_above_measured_percent": 2.4}, {"method": "PBE+D3", "program": "our DFT code", "values": {"formation energy": -2.766}, "volume_above_measured_percent": 1.6, "vCPU_hours": 0.24, "longest_run": "Our DFT code, PBE+D3 single point with band energies (34 atoms, 32 k-points, bands at 39 k-points): 24 s on 16 vCPUs (Intel Xeon)"}, {"method": "rev-vdW-DF2", "program": "VASP 6.6.1", "values": {"formation energy": -2.892}, "volume_above_measured_percent": 1.8}, {"method": "revPBE+D3", "program": "our DFT code", "values": {"formation energy": -2.663}, "volume_above_measured_percent": 1.5, "vCPU_hours": 0.19, "longest_run": "Our DFT code, revPBE+D3 single point with band energies (34 atoms, 32 k-points, bands at 21 k-points): 22 s on 4 vCPUs (Intel Xeon)"}, {"method": "rVV10", "program": "VASP 6.6.1", "values": {"formation energy": -2.926}, "volume_above_measured_percent": 4.5}, {"method": "vdW-DF-cx", "program": "VASP 6.6.1", "values": {"formation energy": -2.842}, "volume_above_measured_percent": 1.0}, {"method": "vdW-DF2", "program": "VASP 6.6.1", "values": {"formation energy": -3.073}, "volume_above_measured_percent": 7.8}, {"method": "vdW-DF3-opt2", "program": "VASP 6.6.1", "values": {"formation energy": -2.926}, "volume_above_measured_percent": 1.5}], "meta-GGAs": [{"method": "MS2", "program": "VASP 6.6.1", "values": {"formation energy": -2.778}, "volume_above_measured_percent": 0.3}, {"method": "revTPSS", "program": "VASP 6.6.1", "notes": ["In our tests this functional took one or more elements, which it isn't run on, to energies that seem too low by over 0.1 eV per atom. A compound could do the same."], "values": {"formation energy": -2.723}, "volume_above_measured_percent": 1.8}, {"method": "r²SCAN", "program": "our DFT code", "values": {"formation energy": -2.994, "cohesive energy": 6.83}, "volume_above_measured_percent": 0.8, "vCPU_hours": 0.24, "longest_run": "Our DFT code, r²SCAN single point (34 atoms, 32 k-points, spin-polarised): 27 s on 4 vCPUs (AMD EPYC)"}, {"method": "r²SCAN", "program": "VASP 6.6.1", "values": {"formation energy": -3.004, "cohesive energy": 6.8}, "volume_above_measured_percent": 0.7}, {"method": "r²SCAN", "program": "ABINIT 10.8.3", "notes": ["With this program's PAW files, the formation energies of some oxides, nitrides and fluorides lay 0.04 to 0.07 eV per atom from another program's in tests."], "values": {"formation energy": -2.99}, "volume_above_measured_percent": 0.8}, {"method": "r²SCAN+D3", "program": "our DFT code", "values": {"formation energy": -3.012}, "volume_above_measured_percent": 0.0, "vCPU_hours": 0.24, "longest_run": "Our DFT code, r²SCAN+D3 single point (34 atoms, 32 k-points, spin-polarised): 25 s on 4 vCPUs (Intel Xeon)"}, {"method": "r²SCAN+D4", "program": "our DFT code", "values": {"formation energy": -3.03}, "volume_above_measured_percent": 0.3, "vCPU_hours": 0.16, "longest_run": "Our DFT code, r²SCAN+D4 single point (34 atoms, 32 k-points, spin-polarised): 26 s on 4 vCPUs (Intel Xeon)"}, {"method": "r²SCAN+rVV10", "program": "our DFT code", "values": {"formation energy": -3.032, "cohesive energy": 6.97}, "volume_above_measured_percent": 0.0, "vCPU_hours": 0.29, "longest_run": "Our DFT code, r²SCAN+rVV10 single point with band energies (34 atoms, 32 k-points, bands at 21 k-points): 16 s on 16 vCPUs (Intel Xeon)"}, {"method": "SCAN", "program": "VASP 6.6.1", "values": {"formation energy": -2.969}, "volume_above_measured_percent": -0.1}, {"method": "r²SCAN+rVV10, corrected for spin–orbit coupling", "program": "our DFT code", "structure_from": "r²SCAN+rVV10", "spin_orbit_shift_from": {"formation energy": "r²SCAN+rVV10+SOC in our DFT code"}, "values": {"formation energy": -3.028}, "vCPU_hours": 0.084, "longest_run": "Our DFT code, r²SCAN+rVV10+SOC single point with band energies (34 atoms, 25 k-points, bands at 9 k-points): 19 s on 16 vCPUs (AMD EPYC)"}, {"method": "r²SCAN, corrected for spin–orbit coupling", "program": "our DFT code", "structure_from": "r²SCAN", "spin_orbit_shift_from": {"formation energy": "r²SCAN+SOC in our DFT code"}, "values": {"formation energy": -2.99}, "vCPU_hours": 0.084, "longest_run": "Our DFT code, r²SCAN+SOC single point with band energies (34 atoms, 25 k-points, bands at 9 k-points): 19 s on 16 vCPUs (AMD EPYC)"}], "hybrid functionals": [{"method": "B3LYP", "program": "our DFT code", "values": {"formation energy": -3.018}, "volume_above_measured_percent": 3.1, "vCPU_hours": 1.3, "longest_run": "Our DFT code, B3LYP relaxation (34 atoms, 16 k-points, 6 steps): 3.3 min on 16 vCPUs (Intel Xeon)"}, {"method": "HSE06", "program": "our DFT code", "values": {"formation energy": -2.838}, "volume_above_measured_percent": 0.5, "vCPU_hours": 0.69, "longest_run": "Our DFT code, HSE06 relaxation (34 atoms, 16 k-points, 5 steps): 68 s on 16 vCPUs (Intel Xeon)"}, {"method": "HSE06", "program": "VASP 6.6.1", "values": {"formation energy": -2.832}, "volume_above_measured_percent": 0.1}, {"method": "HSE06+D3", "program": "our DFT code", "values": {"formation energy": -2.834}, "volume_above_measured_percent": -1.7, "vCPU_hours": 0.82, "longest_run": "Our DFT code, HSE06+D3 relaxation (34 atoms, 16 k-points, 6 steps): 73 s on 16 vCPUs (AMD EPYC)"}, {"method": "HSEsol", "program": "our DFT code", "values": {"formation energy": -2.908}, "volume_above_measured_percent": -1.3, "vCPU_hours": 1.6, "longest_run": "Our DFT code, HSEsol relaxation (34 atoms, 16 k-points, 6 steps): 3.9 min on 16 vCPUs (AMD EPYC)"}, {"method": "PBE0", "program": "our DFT code", "values": {"formation energy": -2.858}, "volume_above_measured_percent": 0.5, "vCPU_hours": 0.76, "longest_run": "Our DFT code, PBE0 relaxation (34 atoms, 16 k-points, 4 steps): 70 s on 16 vCPUs (Intel Xeon)"}, {"method": "r²SCAN0", "program": "our DFT code", "values": {"formation energy": -3.03}, "volume_above_measured_percent": -0.9, "vCPU_hours": 0.7, "longest_run": "Our DFT code, r²SCAN0 relaxation (34 atoms, 16 k-points, 6 steps): 68 s on 16 vCPUs (AMD EPYC)"}, {"method": "r²SCANh", "program": "our DFT code", "values": {"formation energy": -3.007}, "volume_above_measured_percent": 0.1, "vCPU_hours": 0.51, "longest_run": "Our DFT code, r²SCANh relaxation (34 atoms, 16 k-points, 5 steps): 48 s on 16 vCPUs (AMD EPYC)"}, {"method": "HSE06, corrected for spin–orbit coupling", "program": "our DFT code", "structure_from": "HSE06", "spin_orbit_shift_from": {"formation energy": "r²SCAN+SOC in our DFT code"}, "values": {"formation energy": -2.834}, "vCPU_hours": 0.91, "longest_run": "Our DFT code, HSE06+SOC single point (34 atoms, 16 k-points): 70 s on 32 vCPUs (AMD EPYC)"}]}, "without_a_value": [{"methods": ["AM05 in VASP"], "why": "It ran, and gave no value of this that we count. Its report says: Elemental O couldn't be calculated in AM05, so there is no formation energy."}, {"methods": ["LAK in VASP"], "why": "It gave no result. The electrons did not reach self-consistency."}, {"methods": ["r²SCAN-L in VASP"], "why": "Our set-up doesn't run it."}, {"methods": ["OFR2 in VASP"], "why": "Our set-up doesn't run it."}]}